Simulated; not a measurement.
{"formula": "BaZn2F6", "space_group": "P-31m", "property": "surface energy and band edges", "of": {"face": "(1 0 -1 1)", "termination": "F, with F at 0.11 Å and Zn at 0.57 Å beneath it as cut"}, "method": {"name": "r²SCAN on a slab, with HSE06 for the band edges that are marked so", "program": "dft", "known_error": "In our tests on ten faces, ionisation energies were on average 0.4 eV off in HSE06 and 0.8 in r²SCAN, and up to 1.1 and 1.7 too low (MgO), and seven faces' affinities 0.3 and 0.4 eV off on average, and up to 0.9 and 1.2; the surface energy is untested."}, "notes": ["The band edges are the crystal's own, and leave out the face's states in the gap.", "The cut breaks 5.1 Ba–F (2.62 Å) and 5.1 Zn–F (2.03 Å) bonds per nm², for the two new faces together.", "The slab is bare and stoichiometric. A learned potential (PET-OMat) chose its cut and starting positions, from which r²SCAN relaxed it, with its middle held. A reconstruction may have been missed.", "The remaining notes are on the crystal's structure and ground state.", "The gap of a halide in r²SCAN is typically 25 to 35% too narrow, by our tests."], "values": {"surface_energy_J_per_m2": 0.45, "ionisation_energy_eV": 7.9, "electron_affinity_eV": 2.53, "ionisation_energy_hse06_eV": 9.25, "electron_affinity_hse06_eV": 2.13, "gap_at_face_eV": 5.07, "filled_surface_states_above_valence_top_eV": 0.31, "tensile_surface_stress_averaged_over_directions_N_per_m": 0.7, "outer_atoms_move_out_from_slab_middle_A": {"F": -0.06}}, "structure": {"cell": {"a": 5.37, "c": 5.565}, "sites": [["Ba", "1a", 0, 0, 0], ["Zn", "2d", "1/3", "2/3", 0.5], ["F", "6k", 0.3799, 0, 0.2948]], "relaxed_in": "r²SCAN", "starting_structure": "a calculated one from the Alexandria database", "slab": {"atoms": 45, "thickness_A": 17.8, "surface_cell": {"a": 5.37, "b": 7.73, "gamma": 69.7}}}, "ground_state": {"method": "r²SCAN", "program": "dft", "energy_above_hull_meV_per_atom": 24, "magnetic_order": "none"}, "run_times": {"this_property": ["The learned potential PET-OMat, first guess at the structure, which DFT may not use (9 atoms): 8 s on 4 vCPUs (AMD EPYC).", "The learned potential PET-OMat, screening and relaxations of candidate slabs, 3 runs (at most 128 atoms): from 75 s (1 face) to 15 min (13 faces) on 16 vCPUs (AMD EPYC), summing to 18 min.", "r²SCAN relaxation in a fixed cell, 8 runs (cell with vacuum): from 12 s (45 atoms, 9 k-points, 4 steps) to 48 s (90 atoms, 6 k-points, 6 steps) on 16 vCPUs (AMD EPYC), summing to 3.1 min.", "r²SCAN single point, 8 runs (cell with vacuum): from 9 s (27 atoms, 12 k-points) to 33 s (90 atoms, 8 k-points) on 16 vCPUs (AMD EPYC), summing to 2.2 min.", "r²SCAN single point, 8 runs: from 7 s (9 atoms, 108 k-points) to 25 s (27 atoms, 16 k-points, cell with vacuum) on 4 vCPUs (AMD EPYC), summing to 1.9 min.", "r²SCAN single point with band energies, 4 runs (cell with vacuum): from 34 s (45 atoms, 12 k-points, bands at 29 k-points) to 82 s (90 atoms, 8 k-points, bands at 22 k-points) on 16 vCPUs (AMD EPYC), summing to 3.3 min.", "r²SCAN single point with band energies (9 atoms, 4×4×4 k-mesh, bands at 1 k-point): 4 s on 4 vCPUs (AMD EPYC).", "HSE06 single point with band energies (9 atoms, 4×4×4 k-mesh, bands at 1 k-point): 12 s on 16 vCPUs (AMD EPYC).", "HSE06 single point, 4 runs (cell with vacuum): from 18 s (27 atoms, 9 k-points) to 94 s (54 atoms, 6 k-points) on 16 vCPUs (AMD EPYC), summing to 2.9 min.", "Together these used 8.2 vCPU-hours.", "These runs were for 4 cuts of its faces together."]}}